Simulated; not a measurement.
{"formula": "Li2CuAs", "space_group": "P6_3/mmc", "property": "orbital make-up of the electronic states", "method": {"name": "r²SCAN, with Löwdin's projections of the states", "program": "our DFT code", "known_error": "In our tests on 61 crystals, our DFT code and VASP agreed within 0.05 eV on a centre and 1 point on a share nine times in ten, but another choice of orbitals often changes a share by 10 to 60% of itself, and typically moves a centre by 0.1 eV, or by 0.3 for an early metal's d and 0.7 for a metal's p."}, "notes": ["Our DFT code projects the states on free atoms' orbitals, made orthogonal by Löwdin's method, and our own script averages over energy, so counts and shares are approximate.", "A shell's centre is the mean energy of the middle 80% of its filled states, over all its element's atoms, and its marks are the means around their 10% and 90% points. Its count includes its share of the bonds, so a formally empty shell has one too.", "Energies are from the Fermi level, and states are counted down to −12 eV, or −17 for As 4s and As 4p. A shell may have gaps between its marks, so its centre is a mean and needn't be a level. Weight in a distant band can pull a mark far out, and the centre too.", "Densities of states are of both spins, and are converged to about 5%, except beside narrow peaks and in dips. Those at the Fermi level are averaged over about 0.1 eV, so beside a steep edge they take in its tail.", "The rest of the states lies in shells that aren't named, such as most elements' outer s, or in no orbital, as between the atoms. Most metals' empty p shells aren't projected on, so their neighbours' counts and shares take in part of that weight."], "caution": "The crystal's structure or ground state is in some doubt; see the notes after the results.", "structure": {"cell": {"a": 4.153, "c": 7.927}, "sites": [["Li", "4f", "1/3", "2/3", 0.5861], ["Cu", "2b", 0, 0, 0.25], ["As", "2c", "1/3", "2/3", 0.25]], "relaxed_in": "r²SCAN", "starting_structure": "a calculated one from the Materials Project"}, "values": {"filled_shells": {"Cu 3d": {"electrons_per_atom": 9.8, "centre_eV": -3.26, "lower_mark_eV": -4.4, "upper_mark_eV": -2.2}, "As 4s": {"electrons_per_atom": 1.6, "centre_eV": -11.75, "lower_mark_eV": -12.2, "upper_mark_eV": -8.4}, "As 4p": {"electrons_per_atom": 4.7, "centre_eV": -3.56, "lower_mark_eV": -5.6, "upper_mark_eV": -1.5}}, "states_at_the_fermi_level_per_eV_per_atom": 0.084, "mean_states_per_eV_per_atom_in_ranges_from_the_fermi_level": {"−1.5 to 0 eV": 0.12, "−0.3 to 0 eV": 0.091, "0 to 0.3 eV": 0.046, "0 to 1.5 eV": 0.089}, "shares_at_the_fermi_level_percent": {"As 4p": 48, "Cu 3d": 20, "the rest": 31}, "states_at_the_fermi_level_per_eV_per_atom_of_its_element": {"Cu 3d": 0.068, "As 4s": 0.002, "As 4p": 0.16}}, "ground_state": {"method": "r²SCAN", "program": "our DFT code", "energy_above_hull_meV_per_atom": 0, "magnetic_order": "none"}, "notes_on_the_results": {"notes": ["Within 1.5 eV of the Fermi level the density of states, per eV and atom and averaged over about 0.1 eV, is highest (0.27) at the lower end of that range. Within 1.5 eV of the Fermi level it is lowest (0.034) at +0.25 eV.", "The remaining notes are on the crystal's structure and ground state.", "Learned potentials relaxed some other structures of this formula and put them higher, and DFT didn't calculate them, so one may still be lower."]}, "run_times": {"this_property": ["Our DFT code, r²SCAN single point with density of states (8 atoms, 500 k-points, 2,916-point k-mesh for the density of states): 22 s on 4 vCPUs (AMD EPYC)."]}}